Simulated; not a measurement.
{"formula": "NaAuO2", "space_group": "Cmcm", "property": "relaxed structure and formation energy", "method": {"name": "r²SCAN", "program": "our DFT code", "known_error": "On oxides and halides in our tests, it missed measured formation enthalpies by 0.07 eV per atom and volumes by 1% on average. Its competing phases and elements may have used any of our builds. Put on one zero, their energies agreed within 0.13 meV per atom in nine of ten, but about one magnetic run in fifty ended in another state."}, "notes": ["A learned potential took the relaxation's first steps, and DFT finished it. No distortion of lower symmetry was looked for, except any that an order of spins or orbitals brings, so the crystal may be unstable against one.", "The values with spin–orbit coupling rest on a further run, with no atom moved. All the others leave it out. In our tests on six compounds, our DFT code and VASP differed by 0.01 eV per atom on average in the coupling's effect on the formation energy.", "The hull is built from a list of measured and predicted phases of these elements, in the same method. Most of those were relaxed by a learned potential and then loosely by DFT, which in a few left the potential's cell as it was.", "In our tests the cohesive energies of 22 transition metals missed by 0.4 eV per atom on average, and a compound carries its elements' errors in proportion.", "The formation energy is relative to bcc Na, fcc Au and O₂ molecules.", "A real form can lie above another if it is made at high pressure or temperature. DFT can also misrank two forms, as r²SCAN puts rutile above anatase, and hcp Co above bcc.", "In our tests on compounds of Rh, Ir, Pd, Pt or Au with oxygen or a halogen, the gap in r²SCAN was typically 30 to 50% narrower than HSE06's, which may itself be too wide."], "caution": "Some of these results are doubtful; see the notes after them.", "structure": {"cell": {"a": 3.549, "b": 11.238, "c": 5.885}, "sites": [["Na", "4c", 0, 0.2163, 0.25], ["Au", "4c", 0, 0.4967, 0.25], ["O", "8f", 0, 0.3786, 0.5069]], "relaxed_in": "r²SCAN", "before_relaxation": {"source": "a calculated one from the Materials Project", "space_group": "Cmcm", "cell": {"a": 3.78, "b": 11.332, "c": 5.981}, "sites": [["Na", "4c", 0, 0.2126, 0.25], ["Au", "4c", 0, 0.4967, 0.25], ["O", "8f", 0, 0.3778, 0.5067]]}}, "values": {"formation_energy_eV_per_atom": -0.854, "energy_above_hull_meV_per_atom": 51, "cohesive_energy_eV_per_atom": 3.4, "band_gap_eV": 1.48, "gap_is_direct": false, "least_direct_gap_eV": 1.98, "density_g_per_cm3": 7.13, "volume_Å3_per_atom": 14.67, "magnetic_order": "none", "formation_energy_with_spin_orbit_eV_per_atom": -0.879, "band_gap_with_spin_orbit_eV": 1.52, "least_direct_gap_with_spin_orbit_eV": 2.01, "dimensions_of_bonding": 3, "is_polar": false, "nearest_neighbours_Å": {"Au–O": 2.0, "Na–O": 2.37}, "neighbours": {"Na": "6 O (2 at 2.37 and 4 at 2.52 Å) [NaO₆ trigonal prism]", "Au": "4 O (2 at 2.00 and 2 at 2.01 Å) [AuO₄ square, angles 86 to 97°]", "O": "2 Au at 2.00 and 2.01 Å (94° apart) and 3 Na (1 at 2.37 and 2 at 2.52 Å)"}, "shortest_distances_of_other_pairs_Å": {"Au–Au": 2.94, "Na–Au": 3.04, "Na–Na": 3.52}, "lowest_mixture_of_other_formulas": [{"formula": "NaAu2O4", "space_group": "I4_1/a", "share_of_atoms": 0.583, "formation_energy_eV_per_atom": -0.524, "structure_is_from": "Alexandria"}, {"formula": "Na3AuO3", "space_group": "P4_2/mnm", "share_of_atoms": 0.389, "formation_energy_eV_per_atom": -1.205, "structure_is_from": "the Materials Project"}, {"formula": "Au", "share_of_atoms": 0.028}], "energy_above_that_mixture_meV_per_atom": -79}, "notes_on_the_results": {"notes": ["Through its 6 O, Na shares edges with 6 Na and 3 Au, and corners with 6 Au. Through its 4 O, Au shares edges with 3 Na and 2 Au, and corners with 6 Na.", "The crystal lies 51 meV per atom above another structure of this formula, one built by analogy with a form of NaAuSe₂, in space group P2_1/c. That structure has a formation energy of −0.905 eV per atom and 13.2 Å³ per atom, and is listed with 16 atoms in its primitive cell. On its own mesh of k-points, that structure's gap is 2.0 eV in r²SCAN.", "The relaxed crystal is itself among the listed phases, one from the Materials Project, and the Materials Project or the COD lists a sample in its space group.", "No moments survive from a start with parallel spins.", "The band gap is indirect, from Γ to a point near k = (0, 1, 0.47). The least direct gap lies at a point near k = (0, 1, 0.35). Here k is in the reciprocal axes of the conventional cell."]}, "run_times": {"relaxation_and_ground_state": ["Our DFT code, r²SCAN single point, 3 runs (8 atoms): from 5 s (48 k-points) to 12 s (384 k-points) on 4 vCPUs (AMD EPYC), summing to 26 s.", "Our DFT code, r²SCAN relaxation (8 atoms, 80 k-points, 6 steps): 12 s on 4 vCPUs (AMD EPYC).", "Our DFT code, r²SCAN single point with band energies, 2 runs (8 atoms, 80 k-points): 8 s (bands at 23 k-points) and 14 s (bands at 115 k-points) on 4 vCPUs (AMD EPYC).", "Our DFT code, r²SCAN+SOC single point with band energies (8 atoms, 48 k-points, bands at 13 k-points): 11 s on 4 vCPUs (AMD EPYC).", "Together these used 4.7 vCPU-minutes."]}}